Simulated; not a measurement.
{"fragment": "CH3CN", "formula": "C2H3N", "covered_by": "N*, 6 in the cell, or 5.4 a nm²", "face": "CoSi₂(111)", "about": "Part of a network of reactions for the thermal atomic layer deposition of CoSi2 on itself. The slab was cut from the crystal at rev-vdW-DF2's lattice (a = 5.349 Å), and is 10.7 Å thick, with its lowest 50% of atoms held and Si outermost. In rev-vdW-DF2 it had the lowest surface energy of 18 endings of 9 low-index faces that aren't polar, each in its smallest cell, at chemical potentials midway between those of the film's equilibria with its two neighbouring solids. In rev-vdW-DF2's tests of this slab with Cl, CO and an adatom, a finer k-mesh than the energies' moved an energy of adsorption by up to 0.02 eV (1.6%), a wider cell (where the site was the same) by 0.01 eV (1.2%), and more held layers by 0.09 eV (7.5%), where the percentages are of those energies' mean size.", "method": "Plane-wave PAW DFT in our DFT code. rev-vdW-DF2 made the structures and vibrations, from starts that learned potentials proposed, and r²SCAN+rVV10, optB88-vdW and RPBE are single points on those structures. optB88-vdW is close kin to rev-vdW-DF2, so their agreement shows little. RPBE has no dispersion, so it binds large fragments too weakly, to the slab and to each other. A star marks what is adsorbed. Energies are electronic, with no zero-point energy unless they say so. PET-MAD ran with D3 dispersion. The slab is Co36Si72, with its lowest 54 atoms held, in a cell of 1.12 nm² by 27.5 Å, with a dipole correction. Its k-mesh is 2×2 shifted for structures and 3×3 shifted for energies, which are extrapolated from a Gaussian smearing of 0.2 eV. Each energy had a search for lower electronic states. rev-vdW-DF2's also tested for a magnet, and the other methods have spin only where it found one. In a bond or a structure the slab's atoms are marked (s) and the layer's (l), and z is from the slab's highest atom under the layer alone. Atoms count as bonded within 1.22 times the sum of their covalent radii plus 0.1 Å, and hollows of different stacking aren't told apart. Wavenumbers are with the slab held still, so by the reduced mass the stretch of a bond to one of its atoms is too low, by up to about half where that atom is much the lighter. The layer is held still too, so the stretch of a heavy atom's bond to one of its light atoms can be several times too low. The layer's copies are spectators, and whatever the equation names is added to them. Every structure has that same count, which stay whole on the slab but are arranged anew, and its energy is taken against the layer alone, as its own search arranged it, which needn't be the lowest way. What is added can squeeze the spectators into the rest of a small cell, which can cost more than on a wide face at this coverage. Only a metal atom that is added, bare or in a complex, may bond to spectators, and not if one of its ligands is their like. Any other bond to one counts as another species, and so as another step. Whether such a layer would form, or last at a process's temperature, isn't tested here.", "the_layer_alone_in_rev-vdW-DF2": {"copies_by_their_bonds": {"N to 1 Co and 2 Si": 4, "N to 2 Co and 2 Si": 1, "N to 1 Co and 3 Si": 1}, "copies_under_a_slab_atom": 1, "it_rebuilds_the_face": "It moves atoms of the slab by up to about 1.5 Å."}, "known_errors": ["Against 9 binding energies of H, O and small molecules on Ru, Rh and Ir, derived from measurements, the mean absolute error was 0.33 eV (29% of the mean size) in rev-vdW-DF2, 0.49 (43%) in r²SCAN+rVV10, 0.33 (29%) in optB88-vdW and 0.29 (25%) in RPBE. In rev-vdW-DF2, all of them were too strong. RPBE's error is mostly that of NH₃ and two alkanes, which it binds too weakly or not at all. In rev-vdW-DF2, 7 differences between them of over 0.2 eV (0.61 on average) were 25% off, and 100% had the right sign. So rev-vdW-DF2 missed our pass mark (0.2 eV and 25%, with differences under 50% off and 85% right in sign). Trends between faces are barely tested. No measured case had a halogen, a precursor or a large ligand, or was on Mo or a compound.", "That check is of clean faces. Among spectators only two values were checked, water's binding among O on Ru and CO's barrier to burning among O on Rh (with 0.44 of a layer, against the measured 0.5), and the mean absolute error was 0.18 eV (20% of the mean size) in rev-vdW-DF2, 0.33 (37%) in r²SCAN+rVV10, 0.18 (21%) in optB88-vdW and 0.27 (30%) in RPBE. These are too few for a pass.", "A lower arrangement may exist. A fragment that is no step's reactant has seldom had such a start.", "Of 161 random states and tops on covered faces, a search twice as long from another seed found one lower by over 0.1 eV for 29 (18%), by 1.12 eV at most, and only a higher one for 25. It found one for 1 of the 2 that had none.", "In 14 random cases with no spin in the narrower cells, VASP's r²SCAN+rVV10 gave the saddles' heights over their two ends within 0.008 eV of this program's on average (1.0% of their mean size), and 0.04 eV at worst."], "search": "The learned potential PET-MAD relaxed 121 starts, and then 64 changes to the lowest. Some were set aside, as one of the slab's atoms left its site (1 start). Another learned potential relaxed the lowest again. DFT relaxed 5 of the proposed structures.", "reaction": "CH3CN(g) → CH3CN*", "its_energy_eV": {"covered": {"rev-vdW-DF2": -1.43, "r²SCAN+rVV10": -1.75, "optB88-vdW": -1.47, "RPBE": -0.74, "range": "1.01 eV, 75% of their mean size (0.32 eV without RPBE)", "signs": "agree"}, "clean": {"rev-vdW-DF2": -1.25, "r²SCAN+rVV10": -1.5, "optB88-vdW": -1.18, "RPBE": -0.4}}, "rise_from_the_clean_face_eV": {"rev-vdW-DF2": -0.19, "r²SCAN+rVV10": -0.24, "optB88-vdW": -0.29, "RPBE": -0.34, "range": "0.15 eV, 57% of their mean size (0.10 eV without RPBE)", "signs": "agree"}, "in_rev-vdW-DF2": {"bonded": "N to 1 Si", "bonded_on_the_clean_face": "C to 1 Co and 1 Si; N to 1 Co and 1 Si", "bonds_to_the_slab_Å": {"N6–Si(s)": [1.88]}, "own_bonds_Å": {"C1–H2": 1.12, "C1–H3": 1.1, "C1–H4": 1.1, "C1–C5": 1.43, "C5–N6": 1.16}, "bader_charge_e": -0.08, "bader_charges_e": {"C1": 0.05, "H2": 0.19, "H3": 0.09, "H4": 0.08, "C5": 0.95, "N6": -1.45}, "work_function_eV": {"the_layer_alone": 5.1, "with_it": 4.01}, "to_the_nearest_spectators_Å": ["H2–N(l) 2.11", "N6–N(l) 2.72", "N6–N(l) 2.79"], "structure_Å": "C1 0.00 0.00 2.31; H2 -0.88 0.20 1.63; H3 0.29 -1.06 2.20; H4 -0.28 0.22 3.35; C5 1.07 0.86 1.90; N6 1.89 1.61 1.57; Si(s) 2.28 2.76 0.14; N(l) -2.39 0.61 0.23; N(l) 0.80 3.63 0.12; N(l) 2.55 1.61 -1.14"}, "doubts": ["Some of these results are doubtful; see the notes after them."], "notes_on_the_results": {"doubts": ["CH3CN*, with the layer, moves an atom of the slab by about 1.55 Å, so it doesn't simply lie on the face as that was cut.", "The layer itself may not last. In rev-vdW-DF2 a structure of it in which one of the slab's atoms left its site lay 0.71 eV lower, and was set aside."]}, "run_times": ["a search for a fragment's layers with the learned potential PET-MAD (126 atoms): 3,873 s on 16 vCPUs (AMD EPYC).", "anneals by molecular dynamics, and relaxations with a learned potential, and not DFT (114 atoms): 159 s on one shared H100.", "relaxations with a learned potential, and not DFT, 2 runs (114 to 120 atoms): 2 s each on one shared H100.", "rev-vdW-DF2 relaxation of a slab in our DFT code, 10 runs (114 to 120 atoms): 102 to 273 s each on 16 vCPUs (AMD EPYC, Intel Xeon).", "rev-vdW-DF2 single point on a slab in our DFT code, with a search for lower electronic states, 4 runs (114 to 120 atoms): 56 to 415 s each on 16 vCPUs (AMD EPYC, Intel Xeon).", "a search for a fragment's poses with the learned potential PET-MAD (114 atoms): 736 s on 16 vCPUs (AMD EPYC).", "a search for a fragment's poses among spectators with the learned potential PET-MAD (120 atoms): 834 s on 16 vCPUs (Intel Xeon).", "r²SCAN+rVV10 single point on a slab in our DFT code, with a search for lower electronic states, 2 runs (114 to 120 atoms): 145 to 165 s each on 16 vCPUs (AMD EPYC).", "optB88-vdW single point on a slab in our DFT code, with a search for lower electronic states, 2 runs (114 to 120 atoms): 48 to 188 s each on 16 vCPUs (AMD EPYC, Intel Xeon).", "RPBE single point on a slab in our DFT code, with a search for lower electronic states, 2 runs (114 to 120 atoms): 74 to 148 s each on 16 vCPUs (Intel Xeon).", "rev-vdW-DF2 force constants of an adsorbate by finite differences in our DFT code (120 atoms): 894 s on 16 vCPUs (Intel Xeon)."]}